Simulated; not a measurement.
{"step": "SiBrI2* → SiBrI* + I*", "face": "ScSi(010)", "about": "Part of a network of reactions for the thermal atomic layer deposition of ScSi on itself. The slab was cut from the crystal at rev-vdW-DF2's lattice (a = 3.975, b = 9.870, c = 3.658 Å), and is 7.6 Å thick, with its lowest 50% of atoms held and Sc and Si outermost. In rev-vdW-DF2 it had the lowest surface energy of 26 endings of 9 low-index faces that aren't polar, each in its smallest cell, at chemical potentials midway between those of the film's equilibria with its two neighbouring solids. In rev-vdW-DF2's tests of this slab with Cl, CO and an adatom, a finer k-mesh than the energies' moved an energy of adsorption by up to 0.01 eV (0.6%), a wider cell (where the site was the same) by 0.007 eV (0.3%), and more held layers by 0.02 eV (1.1%), where the percentages are of those energies' mean size. Its low work function can bring the program's warning of density in the vacuum, but 7.5 Å more vacuum moved the energies of HN(CH₃)₂, CH₃ and Br by at most 0.001 eV (0.1% of their binding).", "method": "Plane-wave PAW DFT in our DFT code. rev-vdW-DF2 made the structures and vibrations, from starts that learned potentials proposed, and r²SCAN+rVV10, optB88-vdW and RPBE are single points on those structures. optB88-vdW is close kin to rev-vdW-DF2, so their agreement shows little, and RPBE has no dispersion, so it binds large fragments too weakly. A star marks what is adsorbed. Each fragment is alone in its cell on a clean face, where a film that grows is crowded and rough. Energies are electronic, with no zero-point energy unless they say so. The slab is Sc32Si32, with its lowest 32 atoms held, in a cell of 1.16 nm² by 25 Å, with a dipole correction. Its k-mesh is 2×2 shifted for structures and 3×3 for energies, which are extrapolated from a Gaussian smearing of 0.2 eV. Each energy had a search for lower electronic states. rev-vdW-DF2's also tested for a magnet, and the other methods have spin only where it found one. Wavenumbers are with the slab held still, so by the reduced mass the stretch of a bond to one of its atoms is too low, by up to about half where that atom is much the lighter. Reactants and products are each at their lowest found, and apart, from runs that aren't among those timed here. Atoms count as bonded within 1.22 times the sum of their covalent radii plus 0.1 Å, and hollows of different stacking aren't told apart.", "search": "The learned potential PET-MAD began 18 scans and 40 guesses with the bonds half made, and refined the lowest, which it also tried at 24 other places. Another learned potential climbed from 32 copies of the lowest tops. DFT tried 4 of the lowest paths, and a lower one may exist. Moves between sites and conformers are taken to be faster than the step. One calculator jumped between all these structures, which is the likely cause of any warning on its trajectory's energy.", "known_errors": ["Against 15 barriers of small molecules on Ru, Rh, Ir and NiAl, derived from measurements (three are those of functionals that match molecular beams, one of them RPBE), the mean absolute error was 0.41 eV (46% of the mean size) in rev-vdW-DF2, 0.50 (55%) in r²SCAN+rVV10, 0.35 (39%) in optB88-vdW and 0.16 (18%) in RPBE. On average rev-vdW-DF2 put the 7 from the gas 0.56 eV (77%) too low, the 5 splittings on the surface 0.29 eV (31%) too low and the 3 recombinations 0.28 eV (22%) too high. In rev-vdW-DF2, 29 differences between them of over 0.2 eV (0.87 on average) were 58% off, and 86% had the right sign. So rev-vdW-DF2 missed our pass mark (0.2 eV and 25%, with differences under 50% off and 85% right in sign). RPBE met it. Trends between faces are barely tested. No measured case had a halogen, a precursor or a large ligand, or was on Mo or a silicide.", "A random 162 steps were searched again on PET-MAD alone, about three times as hard and from another seed. In rev-vdW-DF2 its top was over 0.1 eV lower (about 14% of a typical barrier) in 24, and that much higher in 11. Only 10 of the lower ones were converged saddles that lead to the products, and those were at most 0.5 eV lower.", "As a test of the program alone, VASP made r²SCAN+rVV10 single points on the same structures for 1099 steps of smaller fragments without spin. Its barriers differed from our DFT code's by a mean 0.004 eV (0.6% of their mean size), and by at most 0.03."], "outcome": "The top is a saddle that was converged on DFT's forces, with a negative curvature along its mode. DFT relaxations from its two sides gave the structures before and after it. Those could stop at 0.05 eV/Å, so either may be a shelf and no true minimum.", "top_above_the_reactants_eV": {"rev-vdW-DF2": 0.03, "r²SCAN+rVV10": 0.04, "optB88-vdW": 0.02, "RPBE": 0.06, "range": "0.04 eV, of values near zero (0.02 eV without RPBE)"}, "reaction_energy_eV": {"rev-vdW-DF2": -1.03, "r²SCAN+rVV10": -1.2, "optB88-vdW": -1.04, "RPBE": -1.2, "range": "0.17 eV, 15% of their mean size (0.17 eV without RPBE)", "signs": "agree"}, "rates": {"about": "By transition-state theory, at kT/h over the highest in free energy of the top and the two sides, with no tunnelling, diffusion or count of equivalent paths. Where two fragments meet, a constant is per site, and is to be multiplied by both coverages. The adsorbate's atoms vibrate harmonically on a rigid slab, with imaginary modes and those under 50 cm⁻¹ raised to that, which understates the entropy of what is loosely bound.", "°C": [200, 300, 400], "forward": {"rev-vdW-DF2_zero_point_change_to_the_top_eV": 0.0, "rev-vdW-DF2_prefactor_over_the_top_at_300_°C_per_s": "1.9e+12", "log10_rate_constant_per_s": {"rev-vdW-DF2": [12.0, 12.0, 12.1], "r²SCAN+rVV10": [11.9, 11.9, 12.0], "optB88-vdW": [12.1, 12.2, 12.2], "RPBE": [11.7, 11.8, 11.9], "range": [0.4, 0.4, 0.3], "range_without_RPBE": [0.2, 0.3, 0.2]}}, "backward": {"rev-vdW-DF2_zero_point_change_to_the_top_eV": 0.0, "rev-vdW-DF2_prefactor_over_the_top_at_300_°C_per_s": "1.9e+12", "log10_rate_constant_per_s": {"rev-vdW-DF2": [1.0, 3.0, 4.4], "r²SCAN+rVV10": [-0.9, 1.4, 3.0], "optB88-vdW": [1.1, 3.0, 4.4], "RPBE": [-1.0, 1.3, 2.9], "range": [2.1, 1.7, 1.5], "range_without_RPBE": [2.0, 1.6, 1.4]}}}, "in_rev-vdW-DF2": {"apart": {"SiBrI2*": "Si to 1 Sc; I to 1 Sc; I to 2 Sc", "SiBrI*": "Si to 2 Sc and 1 Si; I to 2 Sc", "I*": "I to 2 Sc"}, "along_the_path": {"before": {"eV_against_the_top_on_the_structures_mesh": -0.01, "parting_Si2–I4_Å": 2.83, "bonded": "Si to 1 Sc; I to 1 Sc; I to 2 Sc"}, "top": {"eV_against_the_top_on_the_structures_mesh": 0.0, "parting_Si2–I4_Å": 3.08, "bonded": "Si to 1 Sc; I to 1 Sc; I to 2 Sc"}, "after": {"eV_against_the_top_on_the_structures_mesh": -2.08, "parting_Si2–I4_Å": 4.08, "bonded": "Br to 2 Sc; Si to 4 Sc and 1 Si; I to 2 Sc (×2)"}}, "at_the_top": {"bonds_to_the_slab_Å": {"Si2–Sc(s)": [2.65], "I3–Sc(s)": [2.93], "I4–Sc(s)": [3.01, 3.02]}, "own_bonds_Å": {"Br1–Si2": 2.3, "Si2–I3": 2.77, "Si2–I4": 3.08}, "bader_charge_e": -1.22, "bader_charges_e": {"Br1": -0.64, "Si2": 0.51, "I3": -0.51, "I4": -0.57}, "work_function_eV": {"clean": 2.93, "with_it": 4.17}, "d_band_centre_of_the_bonded_atoms_when_clean_eV": 1.38, "largest_move_of_a_slab_atom_Å": 0.16, "wavenumbers_cm-1": "8i 26 34 39 54 68 76 86 93 131 186 364", "structure_Å": "Br1 0.00 0.00 4.29; Si2 -0.55 -0.96 2.27; I3 -1.53 -3.45 2.99; I4 -3.44 0.05 2.57; Sc(s) 0.80 -1.35 0.03; Sc(s) -1.66 -4.04 0.13; Sc(s) -4.56 -1.30 0.11; Sc(s) -2.17 1.26 0.13"}}, "notes": ["Past the top further bonds part, to give SiBr* + 2 I*, so the path doesn't end at the equation's products, and any backward rate follows only from detailed balance."], "run_times": ["a search for a fragment's poses with the learned potential PET-MAD (68 atoms): 366 s on 16 vCPUs (AMD EPYC).", "a search for a step's saddles with the learned potential PET-MAD (68 atoms): 734 s on 16 vCPUs (Intel Xeon).", "rev-vdW-DF2 search for a saddle and its ends in our DFT code, with the learned potential PET-MAD choosing the steps, 2 runs (68 atoms): 559 to 1,772 s each on 16 vCPUs (Intel Xeon).", "rev-vdW-DF2 relaxation of a slab in our DFT code (64 atoms): 66 s on 16 vCPUs (Intel Xeon).", "rev-vdW-DF2 single point on a slab in our DFT code, with a search for lower electronic states, 3 runs (64 to 68 atoms): 26 to 563 s each on 16 vCPUs (AMD EPYC, Intel Xeon).", "r²SCAN+rVV10 single point on a slab in our DFT code, with a search for lower electronic states, 2 runs (64 to 68 atoms): 99 to 216 s each on 16 vCPUs (AMD EPYC, Intel Xeon).", "optB88-vdW single point on a slab in our DFT code, with a search for lower electronic states, 2 runs (64 to 68 atoms): 34 to 44 s each on 16 vCPUs (AMD EPYC).", "RPBE single point on a slab in our DFT code, with a search for lower electronic states, 2 runs (64 to 68 atoms): 38 to 48 s each on 16 vCPUs (Intel Xeon).", "searches for saddles and their ends with a learned potential, and not DFT (68 atoms): 25 s on one shared H100.", "rev-vdW-DF2 force constants of an adsorbate by finite differences in our DFT code (68 atoms): 297 s on 16 vCPUs (Intel Xeon)."]}